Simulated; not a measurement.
{"step": "CH2CO* → CH2* + CO*", "face": "Ir(211)", "about": "Part of a network of reactions for the thermal atomic layer deposition of Ir on itself. The slab was cut from the crystal at rev-vdW-DF2's lattice (a = 3.859 Å), and is 8.5 Å thick, with its lowest 50% of atoms held. It has (111) terraces three atoms wide, between (100) steps. In rev-vdW-DF2's tests of this slab with Cl, CO and an adatom, a finer k-mesh than the energies' moved an energy of adsorption by up to 0.008 eV (0.4%), a wider cell (where the site was the same) by 0.009 eV (0.5%), and more held layers by 0.02 eV (1.2%), where the percentages are of those energies' mean size.", "method": "Plane-wave PAW DFT in our DFT code. rev-vdW-DF2 made the structures and vibrations, from starts that learned potentials proposed, and r²SCAN+rVV10, optB88-vdW and RPBE are single points on those structures. optB88-vdW is close kin to rev-vdW-DF2, so their agreement shows little, and RPBE has no dispersion, so it binds large fragments too weakly. A star marks what is adsorbed. Each fragment is alone in its cell on a clean face, where a film that grows is crowded and rough. Energies are electronic, with no zero-point energy unless they say so. The slab is Ir72, with its lowest 36 atoms held, in a cell of 1.09 nm² by 25 Å, with a dipole correction. Its k-mesh is 2×2 shifted for structures and 3×3 shifted for energies, which are extrapolated from a Gaussian smearing of 0.2 eV. Each energy had a search for lower electronic states. rev-vdW-DF2's also tested for a magnet, and the other methods have spin only where it found one. Wavenumbers are with the slab held still, so by the reduced mass the stretch of a bond to one of its atoms is too low, by up to about half where that atom is much the lighter. Reactants and products are each at their lowest found, and apart, from runs that aren't among those timed here. Free molecules and solids were relaxed in rev-vdW-DF2 too, in cells and meshes of their own, and each method has one cutoff for them and the slab. Atoms count as bonded within 1.22 times the sum of their covalent radii plus 0.1 Å, and hollows of different stacking aren't told apart.", "search": "The learned potential PET-MAD began 18 scans and 40 guesses with the bonds half made, and refined the lowest, which it also tried at 24 other places. Another learned potential climbed from 32 copies of the lowest tops. DFT tried 4 of the lowest paths, and a lower one may exist. Moves between sites and conformers are taken to be faster than the step. One calculator jumped between all these structures, which is the likely cause of any warning on its trajectory's energy.", "known_errors": ["Against 15 barriers of small molecules on Ru, Rh, Ir and NiAl, derived from measurements (three are those of functionals that match molecular beams, one of them RPBE), the mean absolute error was 0.41 eV (46% of the mean size) in rev-vdW-DF2, 0.50 (55%) in r²SCAN+rVV10, 0.35 (39%) in optB88-vdW and 0.16 (18%) in RPBE. On average rev-vdW-DF2 put the 7 from the gas 0.56 eV (77%) too low, the 5 splittings on the surface 0.29 eV (31%) too low and the 3 recombinations 0.28 eV (22%) too high. In rev-vdW-DF2, 29 differences between them of over 0.2 eV (0.87 on average) were 58% off, and 86% had the right sign. So rev-vdW-DF2 missed our pass mark (0.2 eV and 25%, with differences under 50% off and 85% right in sign). RPBE met it. Trends between faces are barely tested. No measured case had a halogen, a precursor or a large ligand, or was on Mo or a silicide.", "A random 162 steps were searched again on PET-MAD alone, about three times as hard and from another seed. In rev-vdW-DF2 its top was over 0.1 eV lower (about 14% of a typical barrier) in 24, and that much higher in 11. Only 10 of the lower ones were converged saddles that lead to the products, and those were at most 0.5 eV lower.", "As a test of the program alone, VASP made r²SCAN+rVV10 single points on the same structures for 1099 steps of smaller fragments without spin. Its barriers differed from our DFT code's by a mean 0.004 eV (0.6% of their mean size), and by at most 0.03."], "outcome": "The top is a saddle that was converged on DFT's forces, with a negative curvature along its mode. DFT relaxations from its two sides gave the structures before and after it. Those could stop at 0.05 eV/Å, so either may be a shelf and no true minimum. The saddle's mode hardly changes the reacting C–C distance, so it's mainly another motion, such as a turn, a slide or an approach to the slab.", "top_above_the_reactants_eV": {"rev-vdW-DF2": 0.03, "r²SCAN+rVV10": 0.0, "optB88-vdW": 0.05, "RPBE": 0.02, "range": "0.05 eV, of values near zero (0.05 eV without RPBE)"}, "top_above_the_free_molecule_eV": {"rev-vdW-DF2": -2.18, "r²SCAN+rVV10": -2.45, "optB88-vdW": -2.12, "RPBE": -1.53, "range": "0.92 eV, 44% of their mean size (0.33 eV without RPBE)", "signs": "agree"}, "reaction_energy_eV": {"rev-vdW-DF2": -1.27, "r²SCAN+rVV10": -1.44, "optB88-vdW": -1.28, "RPBE": -1.38, "range": "0.17 eV, 13% of their mean size (0.17 eV without RPBE)", "signs": "agree"}, "rates": {"about": "By transition-state theory, at kT/h over the highest in free energy of the top and the two sides, with no tunnelling, diffusion or count of equivalent paths. Where two fragments meet, a constant is per site, and is to be multiplied by both coverages. The adsorbate's atoms vibrate harmonically on a rigid slab, with imaginary modes and those under 50 cm⁻¹ raised to that, which understates the entropy of what is loosely bound.", "°C": [200, 300, 400], "forward": {"rev-vdW-DF2_zero_point_change_to_the_top_eV": -0.02, "rev-vdW-DF2_prefactor_over_the_top_at_300_°C_per_s": "2.7e+12", "log10_rate_constant_per_s": {"rev-vdW-DF2": [12.3, 12.3, 12.3], "r²SCAN+rVV10": [12.6, 12.6, 12.6], "optB88-vdW": [12.1, 12.2, 12.2], "RPBE": [12.4, 12.4, 12.4], "range": [0.5, 0.4, 0.4], "range_without_RPBE": [0.5, 0.4, 0.4]}}, "backward": {"rev-vdW-DF2_zero_point_change_to_the_top_eV": 0.02, "rev-vdW-DF2_prefactor_over_the_top_at_300_°C_per_s": "1.2e+12", "log10_rate_constant_per_s": {"rev-vdW-DF2": [-2.0, 0.5, 2.2], "r²SCAN+rVV10": [-3.4, -0.7, 1.2], "optB88-vdW": [-2.2, 0.3, 2.0], "RPBE": [-3.0, -0.4, 1.4], "range": [1.4, 1.2, 1.0], "range_without_RPBE": [1.4, 1.2, 1.0]}}, "from_the_gas": {"about": "Of an ideal gas that is trapped at every collision, and then either leaves or takes this step, on 15 sites a nm².", "collisions_per_site_and_s_at_10_Pa": [12000.0, 11000.0, 10000.0], "log10_chance_per_collision": {"rev-vdW-DF2": [0.0, 0.0, 0.0], "r²SCAN+rVV10": [0.0, 0.0, 0.0], "optB88-vdW": [0.0, 0.0, 0.0], "RPBE": [0.0, 0.0, 0.0], "range": [0.0, 0.0, 0.0], "range_without_RPBE": [0.0, 0.0, 0.0]}}}, "in_rev-vdW-DF2": {"apart": {"CH2CO*": "C to 1 Ir (×2)", "CH2*": "C to 2 Ir", "CO*": "C to 1 Ir"}, "along_the_path": {"before": {"eV_against_the_top_on_the_structures_mesh": -0.04, "parting_C1–C4_Å": 1.51, "bonded": "C to 1 Ir (×2)"}, "top": {"eV_against_the_top_on_the_structures_mesh": 0.0, "parting_C1–C4_Å": 1.54, "bonded": "C to 1 Ir (×2)"}, "after": {"eV_against_the_top_on_the_structures_mesh": -1.12, "parting_C1–C4_Å": 2.94, "bonded": "C to 2 Ir (×2)"}}, "at_the_top": {"bonds_to_the_slab_Å": {"C1–Ir(s)": [2.12], "C4–Ir(s)": [1.97]}, "own_bonds_Å": {"C1–H2": 1.1, "C1–H3": 1.1, "C1–C4": 1.54, "C4–O5": 1.2}, "bader_charge_e": -0.21, "bader_charges_e": {"C1": -0.19, "H2": 0.08, "H3": 0.08, "C4": 0.87, "O5": -1.05}, "work_function_eV": {"clean": 5.53, "with_it": 5.55}, "d_band_centre_of_the_bonded_atoms_when_clean_eV": -1.9, "largest_move_of_a_slab_atom_Å": 0.06, "wavenumbers_cm-1": "58i 45 106 232 394 425 588 614 695 974 1002 1291 1728 2912 3000", "structure_Å": "C1 0.00 0.00 1.83; H2 -0.70 -0.41 2.58; H3 0.33 1.03 2.06; C4 1.28 -0.86 1.88; O5 2.10 -0.98 2.74; Ir(s) -1.16 0.23 0.06; Ir(s) 0.99 -1.51 0.04"}}, "notes": ["No barrier was sought between the gas and its adsorbed state."], "run_times": ["a search for a fragment's poses with the learned potential PET-MAD (77 atoms): 460 s on 16 vCPUs (AMD EPYC).", "a search for a step's saddles with the learned potential PET-MAD (77 atoms): 918 s on 16 vCPUs (AMD EPYC).", "rev-vdW-DF2 search for a saddle and its ends in our DFT code, with the learned potential PET-MAD choosing the steps, 2 runs (77 atoms): 775 to 1,887 s each on 16 vCPUs (AMD EPYC, Intel Xeon).", "rev-vdW-DF2 relaxation of a slab in our DFT code (72 atoms): 37 s on 16 vCPUs (AMD EPYC).", "rev-vdW-DF2 single point on a slab in our DFT code, with a search for lower electronic states, 3 runs (72 to 77 atoms): 23 to 384 s each on 16 vCPUs (AMD EPYC).", "r²SCAN+rVV10 single point on a slab in our DFT code, with a search for lower electronic states, 2 runs (72 to 77 atoms): 120 to 242 s each on 16 vCPUs (AMD EPYC).", "optB88-vdW single point on a slab in our DFT code, with a search for lower electronic states, 2 runs (72 to 77 atoms): 48 to 143 s each on 16 vCPUs (AMD EPYC, Intel Xeon).", "RPBE single point on a slab in our DFT code, with a search for lower electronic states, 2 runs (72 to 77 atoms): 37 to 102 s each on 16 vCPUs (AMD EPYC, Intel Xeon).", "searches for saddles and their ends with a learned potential, and not DFT (77 atoms): 48 s on one shared H100.", "rev-vdW-DF2 force constants of an adsorbate by finite differences in our DFT code (77 atoms): 483 s on 16 vCPUs (AMD EPYC)."]}